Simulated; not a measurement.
{"formula": "Hg3AsS4Cl", "space_group": "P6_3mc", "property": "an insulator's band gap by Slater's half-occupation idea, a semilocal stand-in for GW", "method": {"name": "the DFT-1/2 method, starting from the crystal as relaxed in r²SCAN", "program": "VASP 6.6.1; Quantum ESPRESSO 7.5 for the free atoms' tabulated potentials", "run_in": "PBEsol-1/2", "in_general": "Ferreira, Marques and Teles's method (2008) adds to PBEsol the change in an atom's potential on losing half an electron, cut off to give the widest gap. It is self-consistent, without spin–orbit coupling. Against Tran and Blaha's measured gaps (2017), ours average 0.3 eV too wide for 32 semiconductors (at worst 1.0), and too narrow for five wide-gap oxides (0.5), seven wide-gap halides (1.0), and copper(I) oxide and halides (0.9). Quantum ESPRESSO's atomic code gives that change in the potential, and VASP the levels. Our own scripts trim the change, add it to the PAW data, choose the shells and radii, and find the band edges.", "caveats": ["Its base functional and its rule for d shells were kept here partly because the alternatives overshot measured gaps further, and this crystal may have been among those compared."]}, "caution": "Some of these results are doubtful; see the notes after them.", "structure": {"cell": {"a": 7.511, "c": 9.263}, "sites": [["Hg", "6c", 0.4967, 0.5033, 0], ["As", "2a", 0, 0, 0.0166], ["S", "2b", "1/3", "2/3", 0.1349], ["S", "6c", 0.1487, 0.8513, 0.3853], ["Cl", "2b", "1/3", "2/3", 0.7115]], "relaxed_in": "r²SCAN", "starting_structure": "a measured one from the Crystallography Open Database"}, "values": {"band_gap_in_PBEsol-1/2_in_eV": 2.25, "excess_of_the_least_direct_gap_over_the_band_gap_in_PBEsol-1/2_in_eV": 0.26}, "notes_on_the_results": {"notes": ["Band gap in PBEsol-1/2, by VASP, on the structure that r²SCAN gave: 2.25 eV, indirect, from K to a point near k = (0, 0, 0.2). The least direct gap is 2.51 eV, at a point near k = (0.03, 0.03, 0). Here k is in the reciprocal axes of the conventional cell.", "In plain PBEsol, the valence top's projection on the atoms' orbitals is 65% S p and 13% As p. Cl 3p held at least a quarter of the top at a later stage, once another shell had been corrected. Half an electron was taken from each of S 3p and Cl 3p.", "The radii were scanned on a coarser k-mesh, where plain PBEsol gives a gap of 1.34 eV. Each shell was scanned with the other kept shells corrected. With S 3p's potential cut off at 1.54, 1.80 and 2.11 Å, the gap is 2.11, 2.24 and 2.10 eV, against 1.38 without it, so 1.79 Å was taken, at the peak of a curve through those. With Cl 3p's potential cut off at 1.28, 1.50 and 1.75 Å, the gap is 2.23, 2.24 and 2.23 eV, against 2.16 without it, so 1.50 Å was taken.", "With the correction, As 4p holds 12% of the top on that mesh, short of the quarter from which a shell is corrected. Correcting it too, with a quarter of an electron from each bonded shell, would give 1.88 eV there, in place of 2.24. That threshold is only a convention, and a like crystal may fall on its other side.", "With the correction, the projection is 64% S p, 12% As p and 10% Hg d at the valence top, and 37% Hg s, 21% S s, 20% S p and 11% As p at the conduction bottom.", "Band gap in r²SCAN itself, by our DFT code in the ground state: 1.75 eV, indirect, from K to a point near k = (0, 0, 0.2)."]}, "run_times": {"this_calculation": ["VASP, PBEsol-1/2 ground state and band-edge search, with the coarser runs that choose the correction (18 atoms, 3×3×3 k-mesh): 20 min on 16 vCPUs (AMD EPYC)."]}}